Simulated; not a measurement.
{"fragment": "Ti(NH2)Br4", "formula": "TiH2NBr4", "face": "TiN(100)", "about": "Part of a network of reactions for the thermal atomic layer deposition of TiN on itself. The slab was cut from the crystal at rev-vdW-DF2's lattice (a = 4.230 Å), and is 6.4 Å thick, with its lowest 50% of atoms held and N and Ti outermost. In rev-vdW-DF2 it had the lowest surface energy of 6 endings with the film's own formula, of 6 low-index faces that aren't polar, each in its smallest cell. In rev-vdW-DF2's tests of this slab with Cl, CO and an adatom, a finer k-mesh than the energies' moved an energy of adsorption by up to 0.03 eV (1.4%), a wider cell (where the site was the same) by 0.010 eV (0.5%), and more held layers by 0.12 eV (6.2%), where the percentages are of those energies' mean size. Its low work function can bring the program's warning of density in the vacuum, but 7.5 Å more vacuum moved the energies of NH₃, NH₂ and Br by under 0.001 eV (0.1% of their binding). Vibrations are taken on a rigid slab, so by the reduced mass the stretch of a bond to one of its N, other than H's, can be a quarter or more too low.", "method": "Plane-wave PAW DFT. rev-vdW-DF2 made the structures and vibrations, from starts that learned potentials proposed, and r²SCAN+rVV10, optB88-vdW and RPBE are single points on those structures. optB88-vdW is close kin to rev-vdW-DF2, so their agreement shows little, and RPBE has no dispersion, so it binds large fragments too weakly. A star marks what is adsorbed. Each fragment is alone in its cell on a clean face, where a film that grows is crowded and rough. Energies are electronic, with no zero-point energy unless they say so. The slab is Ti48N48, with its lowest 48 atoms held, in a cell of 1.07 nm² by 25 Å, with a dipole correction. Its k-mesh is 2×2 shifted for structures and 3×3 for energies, which are extrapolated from a Gaussian smearing of 0.2 eV. Each energy had a search for lower electronic states. rev-vdW-DF2's also tested for a magnet, and the other methods have spin only where it found one. Free molecules and solids were relaxed in rev-vdW-DF2 too, in cells and meshes of their own, and each method has one cutoff for them and the slab. Atoms count as bonded within 1.22 times the sum of their covalent radii plus 0.1 Å, and hollows of different stacking aren't told apart. Wavenumbers are with the slab held still, so by the reduced mass the stretch of a bond to one of its atoms is too low, by up to about half where that atom is much the lighter.", "search": "The learned potential PET-MAD relaxed 112 starts, which were made by docking it at random sites. It then tried 96 changes to the lowest. Another learned potential relaxed 144 more starts. DFT relaxed 2 of the proposed structures.", "known_errors": ["Against 9 binding energies of H, O and small molecules on Ru, Rh and Ir, derived from measurements, the mean absolute error was 0.33 eV (29% of the mean size) in rev-vdW-DF2, 0.49 (43%) in r²SCAN+rVV10, 0.33 (29%) in optB88-vdW and 0.29 (25%) in RPBE. In rev-vdW-DF2, all of them were too strong. RPBE's error is mostly that of NH₃ and two alkanes, which it binds too weakly or not at all. In rev-vdW-DF2, 7 differences between them of over 0.2 eV (0.61 on average) were 25% off, and 100% had the right sign. So rev-vdW-DF2 missed our pass mark (0.2 eV and 25%, with differences under 50% off and 85% right in sign). Trends between faces are barely tested. No measured case had a halogen, a precursor or a large ligand, or was on Mo or a compound.", "In all 26 whole reactions that were checked against tabulated enthalpies (of metal halides, carbonyls and RuO₄), all four methods put the way from the gaseous precursor to the film too far uphill, by a mean 1.6 to 1.9 eV a molecule (47% to 57% of the mean size). Their spread doesn't show this error, and how it's shared among the steps is unknown.", "A random 75 early fragments were searched again, about three times as hard and from another seed. In rev-vdW-DF2 that found a state over 0.1 eV lower (3% of a mean formation energy) in 6 of them, by at most 0.8 eV. The larger ones among them had had about 50 to 65 starts on PET-MAD, where later ones have 112."], "first_starts_that_became_something_else_on_PET-MAD": {"Ti(NH2)Br2* + 2 Br*": 3, "TiBr4* + NH2*": 2}, "formation_energy_eV": {"reaction": "Ti(solid) + 4 HBr(g) + NH3(g) → Ti(NH2)Br4* + 2.5 H2(g)", "rev-vdW-DF2": -8.96, "r²SCAN+rVV10": -9.93, "optB88-vdW": -9.48, "RPBE": -6.68, "range": "3.25 eV, 37% of their mean size (0.97 eV without RPBE)", "signs": "agree"}, "in_rev-vdW-DF2": {"bonded": "Ti to 1 N and 4 Ti; Br to 1 Ti (×3); N to 1 Ti", "bonds_to_the_slab_Å": {"Ti1–N(s)": [2.15], "Ti1–Ti(s)": [3.08, 3.18, 3.18, 3.23], "Br2–Ti(s)": [2.6], "Br4–Ti(s)": [2.62], "Br5–Ti(s)": [2.6], "N6–Ti(s)": [2.11]}, "own_bonds_Å": {"Ti1–Br2": 2.57, "Ti1–Br3": 2.5, "Ti1–Br4": 2.62, "Ti1–Br5": 2.57, "Ti1–N6": 2.08, "N6–H7": 1.02, "N6–H8": 1.02}, "bader_charge_e": -1.05, "bader_charges_e": {"Ti1": 1.77, "Br2": -0.57, "Br3": -0.56, "Br4": -0.6, "Br5": -0.57, "N6": -1.24, "H7": 0.36, "H8": 0.36}, "work_function_eV": {"clean": 3.17, "with_it": 5.22}, "d_band_centre_of_the_bonded_atoms_when_clean_eV": 0.79, "largest_move_of_a_slab_atom_Å": 0.19, "wavenumbers_cm-1": "48 49 52 59 78 103 114 118 137 147 152 161 174 204 240 264 414 482 493 652 732 1478 3354 3432", "poses_and_their_eV_above_it_on_the_structures_mesh": [["Ti to 1 N and 4 Ti; Br to 1 Ti (×3); N to 1 Ti", 0.0], ["Ti to 1 N and 4 Ti; Br to 1 Ti (×4)", 0.46]], "structure_Å": "Ti1 0.00 0.00 2.32; Br2 -0.52 2.51 2.56; Br3 0.26 0.05 4.81; Br4 -2.56 -0.51 2.59; Br5 0.49 -2.51 2.56; N6 2.03 0.41 2.15; H7 2.25 1.28 2.63; H8 2.57 -0.33 2.62; Ti(s) 0.35 -2.14 -0.01; Ti(s) -0.50 2.11 -0.01; Ti(s) 2.03 0.41 0.04; Ti(s) -2.20 -0.44 0.00; N(s) -0.08 -0.02 0.17"}, "run_times": ["a search for a fragment's poses with the learned potential PET-MAD (104 atoms): 344 s on 16 vCPUs (AMD EPYC).", "relaxations with a learned potential, and not DFT (104 atoms): 18 s on one shared H100.", "rev-vdW-DF2 relaxation of a slab, 3 runs (96 to 104 atoms): 72 to 456 s each on 16 vCPUs (AMD EPYC, Intel Xeon).", "rev-vdW-DF2 single point on a slab, with a search for lower electronic states, 3 runs (96 to 104 atoms): 53 to 339 s each on 16 vCPUs (AMD EPYC, Intel Xeon).", "r²SCAN+rVV10 single point on a slab, with a search for lower electronic states, 2 runs (96 to 104 atoms): 141 to 181 s each on 16 vCPUs (AMD EPYC).", "optB88-vdW single point on a slab, with a search for lower electronic states, 2 runs (96 to 104 atoms): 53 to 98 s each on 16 vCPUs (AMD EPYC).", "RPBE single point on a slab, with a search for lower electronic states, 2 runs (96 to 104 atoms): 45 to 125 s each on 16 vCPUs (AMD EPYC, Intel Xeon).", "rev-vdW-DF2 force constants of an adsorbate by finite differences in the DFT code, 2 runs (104 atoms): 306 to 831 s each on 16 vCPUs (AMD EPYC, Intel Xeon)."]}